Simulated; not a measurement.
{"formula": "BaOsO4I", "space_group": "C2/m", "property": "relaxed structure and formation energy", "method": {"name": "r²SCAN+rVV10", "program": "dft"}, "notes": ["DFT took every step of the relaxation. No distortion of lower symmetry was looked for, except any that an order of spins or orbitals brings, so the crystal may be unstable against one.", "The values with spin–orbit coupling rest on a further run, with no atom moved and the spins started along c. All the others leave it out.", "The hull is built from a list of measured and predicted phases of these elements, in the same method. Most of those were relaxed by a learned potential and then loosely by DFT, which in a few left the potential's cell as it was.", "In our tests the cohesive energies of 22 transition metals missed by 0.4 eV per atom on average, and a compound carries its elements' errors in proportion.", "A label such as O1 counts that element's sites, in the structure's order.", "The formation energy is relative to bcc Ba, hcp Os, O₂ molecules and solid I₂.", "Our list of phases has no other structure of this formula, so none was compared.", "r²SCAN+rVV10 can choose the wrong magnetic order, or give one to a crystal that really has none."], "caution": "Some of these results are doubtful; see the notes after them.", "structure": {"cell": {"a": 14.095, "b": 6.611, "c": 6.817, "beta": 95.82}, "sites": [["Ba", "4i", 0.2758, 0, 0.2377], ["Os", "4i", 0.4163, 0, 0.815], ["O", "4i", 0.4017, 0, 0.5578], ["O", "4i", 0.4557, 0, 0.1452], ["O", "8j", 0.1357, 0.2715, 0.1286], ["I", "4i", 0.1445, 0, 0.6506]], "relaxed_in": "r²SCAN+rVV10", "before_relaxation": {"source": "a calculated one from the Alexandria database", "space_group": "C2/m", "cell": {"a": 12.091, "b": 7.993, "c": 7.629, "beta": 102.16}, "sites": [["Ba", "4i", 0.2421, 0, 0.1435], ["Os", "4i", 0.3713, 0, 0.741], ["O", "4i", 0.3043, 0, 0.5135], ["O", "4i", 0.4806, 0, 0.2124], ["O", "8j", 0.1799, 0.3309, 0.1422], ["I", "4i", 0.0235, 0, 0.7481]]}}, "values": {"formation_energy_eV_per_atom": -1.618, "energy_above_hull_meV_per_atom": 87, "cohesive_energy_eV_per_atom": 5.0, "band_gap_eV": 0.51, "gap_is_direct": false, "least_direct_gap_eV": 0.55, "density_g_per_cm3": 5.45, "volume_Å3_per_atom": 22.57, "magnetic_order": "antiferromagnetic", "kind_of_order_is_decided_in_this_method": true, "net_moment_μB_per_formula_unit": 0.0, "formation_energy_with_spin_orbit_eV_per_atom": -1.616, "band_gap_with_spin_orbit_eV": 0.51, "dimensions_of_bonding": 3, "is_polar": false, "nearest_neighbours_Å": {"Os–O": 1.74, "Ba–O": 2.67, "Ba–I": 3.52}, "neighbours": {"Ba": "6 O (2 at 2.67, 2 at 2.72 and 2 at 3.27 Å) and 3 I (1 at 3.52 and 2 at 3.55 Å) [1 more I at 4.24 Å]", "Os": "5 O (3 at 1.74, 1 at 1.80 and 1 at 2.26 Å) [distorted OsO₅ trigonal bipyramid]", "O1": "1 Os at 1.74 Å and 1 Ba at 2.67 Å", "O2": "2 Os at 1.80 and 2.26 Å (107° apart) and 1 Ba at 2.67 Å", "O3": "1 Os at 1.74 Å and 2 Ba at 2.72 and 3.27 Å", "I": "3 Ba (1 at 3.52 and 2 at 3.55 Å)"}, "shortest_distances_of_other_pairs_Å": {"Os–Os": 3.27, "Ba–Os": 3.66}, "lowest_mixture_of_other_formulas": [{"formula": "Ba5Os3O15I", "space_group": "P6_3cm", "share_of_atoms": 0.457, "formation_energy_eV_per_atom": -2.141, "structure_is_by_analogy": true}, {"formula": "BaOs2O6", "space_group": "P-1", "share_of_atoms": 0.386, "formation_energy_eV_per_atom": -1.751, "structure_is_by_analogy": true}, {"formula": "I2", "share_of_atoms": 0.114}, {"formula": "Ba(IO3)2", "space_group": "C2/c", "share_of_atoms": 0.043, "formation_energy_eV_per_atom": -1.195, "structure_is_from": "the Materials Project"}], "energy_above_that_mixture_meV_per_atom": 87}, "notes_on_the_results": {"notes": ["The crystal's relaxation moved far from the starting structure.", "Through its 6 O and 3 I, Ba shares a face with 1 Os, edges with 4 Ba, and corners with 2 Ba and 4 Os. Through its 5 O, Os shares a face with 1 Ba, an edge with 1 Os, and corners with 4 Ba.", "Started from a learned potential's guess instead, DFT relaxes the crystal into another form, which isn't clearly lower.", "The band gap is indirect, from Γ to the zone-boundary point k = (1, 0, 0). The least direct gap lies at the zone-boundary point k = (1, 0, 0). Here k is in the reciprocal axes of the conventional cell.", "Spin–orbit coupling changes the gap by at most a third, and on average narrows the direct gaps by under a third of the least one, so the bands are taken not to be inverted by it.", "Where a spin is spread over several atoms, as here, the gap in r²SCAN+rVV10 was typically about half of HSE06's in our tests."], "on_the_method": {"known_error": "On compounds with a large volume per atom in our tests, it missed measured formation enthalpies by 0.06 eV per atom and volumes by 1.7% on average. Its competing phases and elements may have used any of our builds. Put on one zero, their energies agreed within 0.13 meV per atom in nine of ten, but about one magnetic run in fifty ended in another state."}}, "run_times": {"relaxation_and_ground_state": ["The learned potential PET-MAD, first guess at the structure, which DFT may not use (14 atoms): 19 s on 4 vCPUs (Intel Xeon).", "r²SCAN+rVV10 single point, 4 runs (14 atoms): from 11 s (60 k-points, light settings) to 22 s (24 k-points, spin-polarised) on 4 vCPUs (Intel Xeon), summing to 68 s.", "r²SCAN+rVV10 single point, 53 runs (spin-polarised): from 6 s (14 atoms, 90 k-points, light settings) to 60 s (28 atoms, 72 k-points) on 16 vCPUs, summing to 17 min.", "r²SCAN+rVV10 relaxation, 9 runs (spin-polarised): from 8 s (14 atoms, 30 k-points, 2 steps) to 3.1 min (28 atoms, 60 k-points, 28 steps) on 16 vCPUs, summing to 6.5 min.", "r²SCAN+rVV10 single point with band energies, 3 runs (14 atoms, spin-polarised): from 17 s (48 k-points, bands at 12 k-points) to 83 s (144 k-points, bands at 121 k-points) on 16 vCPUs (Intel Xeon), summing to 2.2 min.", "r²SCAN+rVV10+SOC single point with band energies, 2 runs (14 atoms, 48 k-points): 17 s (bands at 12 k-points) and 51 s (with a search for the band edges over many further k-points) on 16 vCPUs.", "Together these used 7.3 vCPU-hours."]}}